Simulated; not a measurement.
{"formula": "Cu2Au6Zn", "space_group": "P4_2/mnm", "property": "optical response and colour of a metal", "method": {"name": "r²SCAN", "program": "dft", "known_error": "In our tests on 21 metals, its reflectance near 633 nm missed the measured one by 4 percentage points in the median, but by 19 to 28 in copper, TiN and AuAl₂, and in an earlier test by 38 in VN."}, "notes": ["The spectrum is that of independent particles, without local fields or spin–orbit coupling. The free electrons' damping isn't calculated, but taken as 0.1 eV. The transitions between bands are smeared by 0.1 eV, and their lifetimes, which would smooth peaks and dips, are left out.", "A reflectance is a flat surface's at normal incidence, and the colour is that of its mirror reflection in daylight. They and ε are means over polarisations. The film is free-standing and has that mean ε, and the sunlight is AM1.5G. The sphere is far smaller than the wavelength, and a value for a range is a mean over photon energy.", "r²SCAN puts the filled d bands of Cu and Au too high, so any transitions from them begin too low, in a true metal by some tenths of an eV.", "The lowest plasmon is taken as the first energy at which ε₁ rises through zero with an ε₂ under 2, or under 5 if that zero is sharp."], "caution": "The crystal's structure or ground state is in some doubt; see the notes after the results.", "values": {"unscreened_plasma_energy_of_free_electrons_eV": 7.25, "least_unscreened_plasma_energy_over_polarisations_eV": 6.89, "polarisation_of_plasmon_and_onset": "along c", "lowest_plasmon_eV": null, "interband_onset_eV": null, "reflectance_percent": {"450 nm": 46, "550 nm": 64, "633 nm": 82, "650 nm": 85}, "permittivity_at_633_nm": {"ε1": -12, "ε2": 4.9}, "interband_ε2": {"0.5 eV": 80, "0.75 eV": 31, "1 eV": 14, "1.25 eV": 8.0, "1.5 eV": 5.2, "2 eV": 4.4, "3 eV": 8.1, "5 eV": 4.9}, "plasmonic_quality_−ε1/ε2_at_633_nm": 2.5, "colour_CIELAB": {"L*": 85, "a*": 6, "b*": 18, "C*": 19}, "sunlight_absorbed_by_an_opaque_piece_percent": 21, "daylight_through_a_10_nm_film_percent": 48, "width_of_hyperbolic_range_eV": 0.0, "absorption_of_a_small_sphere_in_water_um2_per_um3": {"400 to 700 nm": 29, "700 to 1350 nm": 1.2}, "mean_interband_ε2_from_800_to_2500_nm": 22}, "structure": {"cell": {"a": 8.342, "c": 4.086}, "sites": [["Cu", "4f", 0.3157, 0.3157, 0], ["Au", "4g", 0.3579, 0.6421, 0], ["Au", "8i", 0.0141, 0.6769, 0], ["Zn", "2a", 0, 0, 0]], "relaxed_in": "r²SCAN", "starting_structure": "a calculated one from the Alexandria database"}, "ground_state": {"method": "r²SCAN", "program": "dft", "energy_above_hull_meV_per_atom": 5, "magnetic_order": "none"}, "notes_on_the_results": {"notes": ["The free electrons' plasma energy is 7.25 eV (6.9 across c and 7.9 along c). The plasmon is given for light polarised along c, where the crystal conducts best. That polarisation's ε₁ first rises through zero at 6.08 eV, but with an ε₂ of 4.4 that is too damped to count as a plasmon. With such a loss a zero counts only if its width is under a fifth of its energy, and this one's width is more than that energy. That polarisation has no plasmon up to 23 eV.", "Up to 8 eV, the mean ε₂ of the transitions between bands has a local peak of 8.1 at 3.1 eV. For light polarised along c, the ε₂ of the transitions between bands is already over 1 at 0.3 eV, the lowest energy that is looked at, so no onset is given.", "At 633 nm, depending on the polarisation, it reflects 81% across c and 84% along c, a contrast of 3 points.", "The absorption of a small sphere of it in water has no strong, clear peak between 0.5 and 5 eV, but rises to 81 μm² per μm³ by 5 eV. The sphere's plasmon needs ε₁ near −3.5 and a small ε₂.", "From 6.29 eV to 6.45 eV, ε₁ is negative for one polarisation and positive for another, and that is the widest of several such stretches. But to count as hyperbolic it has to be larger in size than ε₂ in both, and no such range is 0.05 eV wide. Within that stretch it comes nearest at 6.36 eV, where ε is 0.12 + 4.2i across c and −0.02 + 4.3i along c.", "The remaining notes are on the crystal's structure and ground state.", "The crystal lies 5 meV per atom above another structure of this formula, one built by analogy with a form of Pd₆Cu₂Zn, in space group Fmmm."]}, "run_times": {"this_property": ["r²SCAN single point with independent-particle optics (18 atoms, 216 k-points, 254 bands, k·p interpolation between the k-points): 2.9 min on 4 vCPUs (AMD EPYC)."]}}